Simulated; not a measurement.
{"step": "MoO2Cl2* → MoO2Cl* + Cl*", "face": "Mo₅Si₃(110)", "about": "Part of a network of reactions for the thermal atomic layer deposition of Mo5Si3 on itself. The slab was cut from the crystal at rev-vdW-DF2's lattice (a = 9.661, c = 4.905 Å), and is 6.8 Å thick, with its lowest 39% of atoms held and Si outermost. In rev-vdW-DF2 it had the lowest surface energy of 18 endings of 3 low-index faces that aren't polar, each in its smallest cell, at chemical potentials midway between those of the film's equilibria with its two neighbouring solids. In rev-vdW-DF2's tests of this slab with Cl, CO and an adatom, a finer k-mesh than the energies' moved an energy of adsorption by up to 0.01 eV (0.7%), a wider cell (where the site was the same) by 0.010 eV (0.5%), and more held layers by 0.11 eV (5.8%), where the percentages are of those energies' mean size.", "method": "Plane-wave PAW DFT in our DFT code. rev-vdW-DF2 made the structures and vibrations, from starts that learned potentials proposed, and r²SCAN+rVV10, optB88-vdW and RPBE are single points on those structures. optB88-vdW is close kin to rev-vdW-DF2, so their agreement shows little, and RPBE has no dispersion, so it binds large fragments too weakly. A star marks what is adsorbed. Each fragment is alone in its cell on a clean face, where a film that grows is crowded and rough. Energies are electronic, with no zero-point energy unless they say so. The slab is Mo30Si24, with its lowest 21 atoms held, in a cell of 1.01 nm² by 22.5 Å, with a dipole correction. Its k-mesh is 2×2 shifted for structures and 3×3 for energies, which are extrapolated from a Gaussian smearing of 0.2 eV. Each energy had a search for lower electronic states. rev-vdW-DF2's also tested for a magnet, and the other methods have spin only where it found one. Wavenumbers are with the slab held still, so by the reduced mass the stretch of a bond to one of its atoms is too low, by up to about half where that atom is much the lighter. Reactants and products are each at their lowest found, and apart, from runs that aren't among those timed here. For a metal complex that any cycle doses, a whole silane, H2, O2, O3 and N2O, that is only among the forms in which it lands from the gas. Free molecules and solids were relaxed in rev-vdW-DF2 too, in cells and meshes of their own, and each method has one cutoff for them and the slab. Atoms count as bonded within 1.22 times the sum of their covalent radii plus 0.1 Å, and hollows of different stacking aren't told apart.", "search": "The learned potential PET-MAD began 18 scans and 40 guesses with the bonds half made, and refined the lowest, which it also tried at 24 other places. Another learned potential climbed from 32 copies of the lowest tops. DFT tried 4 of the lowest paths, and a lower one may exist. Moves between sites and conformers are taken to be faster than the step. One calculator jumped between all these structures, which is the likely cause of any warning on its trajectory's energy.", "known_errors": ["Against 15 barriers of small molecules on Ru, Rh, Ir and NiAl, derived from measurements (three are those of functionals that match molecular beams, one of them RPBE), the mean absolute error was 0.41 eV (46% of the mean size) in rev-vdW-DF2, 0.50 (55%) in r²SCAN+rVV10, 0.35 (39%) in optB88-vdW and 0.16 (18%) in RPBE. On average rev-vdW-DF2 put the 7 from the gas 0.56 eV (77%) too low, the 5 splittings on the surface 0.29 eV (31%) too low and the 3 recombinations 0.28 eV (22%) too high. In rev-vdW-DF2, 29 differences between them of over 0.2 eV (0.87 on average) were 58% off, and 86% had the right sign. So rev-vdW-DF2 missed our pass mark (0.2 eV and 25%, with differences under 50% off and 85% right in sign). RPBE met it. Trends between faces are barely tested. No measured case had a halogen, a precursor or a large ligand, or was on Mo or a silicide.", "In all 26 whole reactions that were checked against tabulated enthalpies (of metal halides, carbonyls and RuO₄), all four methods put the way from the gaseous precursor to the film too far uphill, by a mean 1.6 to 1.9 eV a molecule (47% to 57% of the mean size). Their spread doesn't show this error, and how it's shared among the steps is unknown.", "A random 162 steps were searched again on PET-MAD alone, about three times as hard and from another seed. In rev-vdW-DF2 its top was over 0.1 eV lower (about 14% of a typical barrier) in 24, and that much higher in 11. Only 10 of the lower ones were converged saddles that lead to the products, and those were at most 0.5 eV lower.", "As a test of the program alone, VASP made r²SCAN+rVV10 single points on the same structures for 1099 steps of smaller fragments without spin. Its barriers differed from our DFT code's by a mean 0.004 eV (0.6% of their mean size), and by at most 0.03."], "outcome": "The top is a saddle that was converged on DFT's forces, with a negative curvature along its mode. DFT relaxations from its two sides gave the structures before and after it. Those could stop at 0.05 eV/Å, so either may be a shelf and no true minimum.", "top_above_the_reactants_eV": {"rev-vdW-DF2": 0.53, "r²SCAN+rVV10": 0.54, "optB88-vdW": 0.46, "RPBE": 0.21, "range": "0.33 eV, 76% of their mean size (0.08 eV without RPBE)"}, "top_above_the_free_molecule_eV": {"rev-vdW-DF2": -2.13, "r²SCAN+rVV10": -2.49, "optB88-vdW": -2.11, "RPBE": -0.48, "range": "2.01 eV, 112% of their mean size (0.38 eV without RPBE)", "signs": "agree"}, "reaction_energy_eV": {"rev-vdW-DF2": -0.79, "r²SCAN+rVV10": -0.76, "optB88-vdW": -0.82, "RPBE": -0.85, "range": "0.09 eV, 11% of their mean size (0.06 eV without RPBE)", "signs": "agree"}, "rates": {"about": "By transition-state theory, at kT/h over the highest in free energy of the top and the two sides, with no tunnelling, diffusion or count of equivalent paths. Where two fragments meet, a constant is per site, and is to be multiplied by both coverages. The adsorbate's atoms vibrate harmonically on a rigid slab, with imaginary modes and those under 50 cm⁻¹ raised to that, which understates the entropy of what is loosely bound.", "°C": [200, 300, 400], "forward": {"rev-vdW-DF2_zero_point_change_to_the_top_eV": -0.03, "rev-vdW-DF2_prefactor_over_the_top_at_300_°C_per_s": "2.0e+13", "log10_rate_constant_per_s": {"rev-vdW-DF2": [8.0, 9.0, 9.6], "r²SCAN+rVV10": [7.9, 8.9, 9.6], "optB88-vdW": [8.8, 9.6, 10.2], "RPBE": [11.3, 11.7, 12.0], "range": [3.4, 2.8, 2.4], "range_without_RPBE": [0.9, 0.7, 0.6]}}, "backward": {"rev-vdW-DF2_zero_point_change_to_the_top_eV": -0.01, "rev-vdW-DF2_prefactor_over_the_top_at_300_°C_per_s": "1.1e+13", "log10_rate_constant_per_s": {"rev-vdW-DF2": [-0.8, 1.6, 3.3], "r²SCAN+rVV10": [-0.6, 1.8, 3.5], "optB88-vdW": [-0.4, 2.0, 3.6], "RPBE": [1.8, 3.8, 5.2], "range": [2.6, 2.2, 1.9], "range_without_RPBE": [0.4, 0.4, 0.3]}}, "from_the_gas": {"about": "Of an ideal gas that is trapped at every collision, and then either leaves or takes this step, on 15 sites a nm².", "collisions_per_site_and_s_at_10_Pa": [5700.0, 5200.0, 4800.0], "log10_chance_per_collision": {"rev-vdW-DF2": [0.0, 0.0, 0.0], "r²SCAN+rVV10": [0.0, 0.0, 0.0], "optB88-vdW": [0.0, 0.0, 0.0], "RPBE": [-1.1, -1.8, -2.3], "range": [1.1, 1.8, 2.3], "range_without_RPBE": [0.0, 0.0, 0.0]}}}, "in_rev-vdW-DF2": {"apart": {"MoO2Cl2*": "Mo to 3 Mo and 3 Si; Cl to 2 Mo (×2); O to 1 Si (×2)", "MoO2Cl*": "Mo to 3 Mo and 3 Si; Cl to 2 Mo; O to 1 Si; O to 2 Mo", "Cl*": "Cl to 2 Mo"}, "along_the_path": {"before": {"eV_against_the_top_on_the_structures_mesh": -0.3, "parting_Mo1–Cl2_Å": 2.63, "bonded": "Mo to 2 Mo and 3 Si; Cl to 2 Mo; O to 2 Mo and 1 Si; O to 1 Si"}, "top": {"eV_against_the_top_on_the_structures_mesh": 0.0, "parting_Mo1–Cl2_Å": 3.15, "bonded": "Mo to 3 Mo and 3 Si; Cl to 2 Mo; O to 2 Mo and 1 Si; O to 1 Si"}, "after": {"eV_against_the_top_on_the_structures_mesh": -0.1, "parting_Mo1–Cl2_Å": 3.77, "bonded": "Mo to 3 Mo and 3 Si; Cl to 2 Mo; O to 2 Mo and 1 Si; O to 1 Si"}}, "at_the_top": {"bonds_to_the_slab_Å": {"Mo1–Si(s)": [2.51, 2.52, 2.74], "Mo1–Mo(s)": [3.07, 3.17, 3.25], "Cl2–Mo(s)": [2.47, 2.49], "O4–Si(s)": [1.8], "O4–Mo(s)": [2.22, 2.27], "O5–Si(s)": [1.68]}, "own_bonds_Å": {"Mo1–Cl3": 2.3, "Mo1–O4": 2.1, "Mo1–O5": 1.94}, "bader_charge_e": -2.34, "bader_charges_e": {"Mo1": 1.26, "Cl2": -0.53, "Cl3": -0.47, "O4": -1.35, "O5": -1.25}, "work_function_eV": {"clean": 4.92, "with_it": 5.53}, "d_band_centre_of_the_bonded_atoms_when_clean_eV": -0.34, "largest_move_of_a_slab_atom_Å": 0.26, "wavenumbers_cm-1": "50i 32 93 126 137 172 177 218 264 274 367 391 443 470 656", "structure_Å": "Mo1 0.00 0.00 1.09; Cl2 0.74 -3.06 1.19; Cl3 -0.11 -0.60 3.30; O4 -1.87 -0.52 0.26; O5 0.31 1.83 1.66; Mo(s) 0.66 0.42 -1.99; Si(s) -1.00 -1.39 -1.06; Mo(s) -1.87 1.33 -0.96; Mo(s) 1.64 -2.02 -0.86; Si(s) 2.27 0.42 0.10; Si(s) 0.56 2.22 0.04; Mo(s) -0.18 -3.96 -0.93; Mo(s) -3.77 -0.69 -0.97"}}, "doubts": ["Some of these results are doubtful; see the notes after them."], "notes_on_the_results": {"doubts": ["On PET-MAD the molecule broke as it landed in 66 of 112 tries, so it probably also has a faster way to split than this one."]}, "run_times": ["a search for a fragment's poses with the learned potential PET-MAD (59 atoms): 683 s on 16 vCPUs (AMD EPYC).", "a search for a step's saddles with the learned potential PET-MAD (59 atoms): 2,095 s on 16 vCPUs (Intel Xeon).", "rev-vdW-DF2 search for a saddle and its ends in our DFT code, with the learned potential PET-MAD choosing the steps, 2 runs (59 atoms): 508 to 1,914 s each on 16 vCPUs (AMD EPYC, Intel Xeon).", "rev-vdW-DF2 relaxation of a slab in our DFT code (54 atoms): 20 s on 16 vCPUs (AMD EPYC).", "rev-vdW-DF2 single point on a slab in our DFT code, with a search for lower electronic states, 3 runs (54 to 59 atoms): 14 to 544 s each on 16 vCPUs (AMD EPYC, Intel Xeon).", "r²SCAN+rVV10 single point on a slab in our DFT code, with a search for lower electronic states, 2 runs (54 to 59 atoms): 69 to 105 s each on 16 vCPUs (AMD EPYC, Intel Xeon).", "optB88-vdW single point on a slab in our DFT code, with a search for lower electronic states, 2 runs (54 to 59 atoms): 19 to 53 s each on 16 vCPUs (AMD EPYC).", "RPBE single point on a slab in our DFT code, with a search for lower electronic states, 2 runs (54 to 59 atoms): 16 to 75 s each on 16 vCPUs (AMD EPYC, Intel Xeon).", "searches for saddles and their ends with a learned potential, and not DFT (59 atoms): 32 s on one shared H100.", "rev-vdW-DF2 force constants of an adsorbate by finite differences in our DFT code (59 atoms): 267 s on 16 vCPUs (AMD EPYC)."]}